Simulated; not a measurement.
{"formula": "Sr4Bi3", "space_group": "I-43d", "property": "relaxed structure and formation energy", "method": {"name": "r²SCAN+rVV10", "program": "our DFT code", "known_error": "On compounds with a large volume per atom in our tests, it missed measured formation enthalpies by 0.06 eV per atom and volumes by 1.7% on average. Its competing phases and elements may have used any of our builds. Put on one zero, their energies agreed within 0.13 meV per atom in nine of ten, but about one magnetic run in fifty ended in another state."}, "notes": ["A learned potential took the relaxation's first steps, and DFT finished it. No distortion of lower symmetry was looked for, except any that an order of spins or orbitals brings, so the crystal may be unstable against one.", "The hull is built from a list of measured and predicted phases of these elements, in the same method. Most of those were relaxed by a learned potential and then loosely by DFT, which in a few left the potential's cell as it was.", "Without spin–orbit coupling, which lowers free atoms of Tl, Pb, Bi and Po, the cohesive energy is too high.", "The states at the Fermi level are averaged over about 0.1 eV.", "The formation energy is relative to fcc Sr (ferromagnetic in r²SCAN+rVV10, unlike the real metal; the moments lower that metal by about 8 meV per Sr atom) and rhombohedral Bi.", "A real form can lie above another if it is made at high pressure or temperature. DFT can also misrank two forms, as r²SCAN puts rutile above anatase, and hcp Co above bcc."], "caution": "Some of these results are doubtful; see the notes after them.", "structure": {"cell": {"a": 10.104}, "sites": [["Sr", "16c", 0.0731, 0.0731, 0.0731], ["Bi", "12a", 0.375, 0, 0.25]], "relaxed_in": "r²SCAN+rVV10", "before_relaxation": {"source": "a measured one from the Crystallography Open Database", "space_group": "I-43d", "cell": {"a": 10.101}, "sites": [["Sr", "16c", 0.0728, 0.0728, 0.0728], ["Bi", "12a", 0.375, 0, 0.25]]}}, "values": {"formation_energy_eV_per_atom": -1.099, "energy_above_hull_meV_per_atom": 22, "cohesive_energy_eV_per_atom": 3.3, "band_gap_eV": 0.0, "states_at_fermi_level_per_eV_per_atom": 0.81, "unenhanced_sommerfeld_coefficient_mJ_per_K2_per_mol_of_atoms": 1.9, "density_g_per_cm3": 6.29, "volume_Å3_per_atom": 36.84, "magnetic_order": "none", "formation_energy_with_spin_orbit_eV_per_atom": -1.113, "band_gap_with_spin_orbit_eV": 0.0, "states_at_fermi_level_with_spin_orbit_per_eV_per_atom": 0.44, "dimensions_of_bonding": 3, "is_polar": false, "nearest_neighbours_Å": {"Sr–Bi": 3.39}, "neighbours": {"Sr": "6 Bi (3 at 3.39 and 3 at 3.61 Å) and 3 Sr at 3.87 Å", "Bi": "8 Sr (4 at 3.39 and 4 at 3.61 Å)"}, "lowest_mixture_of_other_formulas": [{"formula": "Sr3Bi2", "space_group": "R-3", "share_of_atoms": 0.625, "formation_energy_eV_per_atom": -1.116, "structure_is_by_analogy": true}, {"formula": "Sr11Bi10", "space_group": "I4/mmm", "share_of_atoms": 0.375, "formation_energy_eV_per_atom": -1.06, "structure_is_from": "the Materials Project"}], "energy_above_that_mixture_meV_per_atom": -4}, "measured": ["Measured at an unlisted temperature: a = 10.101 Å (Li et al., Inorganic Chemistry 42, 6940, 2003; COD 4344124). The relaxed volume is 0.1% larger. In the measured cell, the relaxed fractional coordinates put every atom within 0.01 Å of its measured place.", "Measured: volume 36.81 Å³/atom (diffraction)."], "notes_on_the_results": {"notes": ["The values with spin–orbit coupling rest on a further run, with no atom moved. All the others leave it out. In our tests on six compounds, our DFT code and VASP differed by 0.01 eV per atom on average in the coupling's effect on the formation energy. The coupling's change in the states at the Fermi level is only rough, above all near a band's edge, since its tetrahedra aren't corrected for the bands' curvature.", "The crystal lies 22 meV per atom above another structure of this formula, one built by analogy with a form of Sr₄As₃, in space group Pbam. That structure has a formation energy of −1.121 eV per atom and 37.5 Å³ per atom, and is listed with 56 atoms in its primitive cell. On its own mesh of k-points, that structure's gap is 0.2 eV in r²SCAN+rVV10 (a full calculation, which looks between those k-points, may find it up to 1 eV narrower, or closed).", "The relaxed crystal is itself among the listed phases, one from the Materials Project, and the Materials Project or the COD lists a sample in its space group.", "No lower state came from starting with parallel or opposed spins.", "Spin–orbit coupling's change in the states at the Fermi level is so large that it may come from a sharp peak in the density of states, and is then unreliable."]}, "run_times": {"relaxation_and_ground_state": ["Our DFT code, r²SCAN+rVV10 single point, 7 runs: from 12 s (14 atoms, 4×4×4 k-mesh, light settings) to 3.6 min (28 atoms, 32 k-points, spin-polarised, light settings) on 4 vCPUs, summing to 8.2 min.", "Our DFT code, r²SCAN+rVV10 single point (14 atoms, 4×4×4 k-mesh, spin-polarised, light settings): 8 s on 16 vCPUs (AMD EPYC).", "Our DFT code, r²SCAN+rVV10 relaxation, 2 runs (14 atoms): 44 s (5×5×5 k-mesh, 5 steps) and 53 s (6×6×6 k-mesh, 2 steps) on 4 vCPUs (Intel Xeon).", "Our DFT code, r²SCAN+rVV10 single point with band energies, 2 runs (14 atoms, 5×5×5 k-mesh, bands at 29 k-points): 39 to 86 s each on 4 vCPUs (Intel Xeon).", "Our DFT code, r²SCAN+rVV10 single point with density of states (14 atoms, 32 k-points, 256-point k-mesh for the density of states): 21 s on 4 vCPUs (AMD EPYC 9R45).", "Our DFT code, r²SCAN+rVV10+SOC single point with density of states (14 atoms, 32 k-points, 256-point k-mesh for the density of states): 4 s on one H100 GPU.", "Together these used 51 vCPU-minutes and 4 s of an H100."]}}